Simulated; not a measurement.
{"title": "an adsorbed PdBr taking Br from the terrace, and leaving as PdBr₂, on Pd(111) with 1 Br on the cell's terrace", "sort": "a metal adatom's uptake of a ligand, and its desorption", "process": "chemical etching, by neutral molecules or atoms in a vacuum, with no ions, light or solvent", "equation": "*PdBr + *Br → PdBr₂(g)", "notation": "A star marks an atom or group that is bound to the metal, and (g) one molecule in the gas. The adatom is written with every ligand that touches it, whether or not that also touches the terrace.", "surface": "Pd(111), with one Pd adatom as *PdBr, and 1 further Br on the terrace in each cell (1.0 per nm²). A learned potential relaxed 240 arrangements, and DFT 3 of the lowest that have just those ligands on the adatom, a further Br near it and a whole terrace. The lowest that kept those ligands and the terrace in DFT is used, and another form may be lower.", "series": [{"series": "A metal's adatom takes a ligand from the terrace and desorbs (the element that it takes: Br; the atoms of that element that it already has: 1; its other ligands, which are O atoms: 0; the atoms of that element on the cell's terrace: 1)", "what_changes": "the metal and its face", "here": "Pd on Pd(111)"}, {"series": "A metal's adatom takes a ligand from the terrace and desorbs (the metal and its face: Pd on Pd(111); the atoms of that element that it already has: 1; its other ligands, which are O atoms: 0; the atoms of that element on the cell's terrace: 1)", "what_changes": "the element that it takes", "here": "Br"}, {"series": "A metal's adatom takes a ligand from the terrace and desorbs (the metal and its face: Pd on Pd(111); the element that it takes: Br; its other ligands, which are O atoms: 0; the atoms of that element on the cell's terrace: 1)", "what_changes": "the atoms of that element that it already has", "here": 1}, {"series": "A metal's adatom takes a ligand from the terrace and desorbs (the metal and its face: Pd on Pd(111); the element that it takes: Br; the atoms of that element that it already has: 1; its other ligands, which are O atoms: 0)", "what_changes": "the atoms of that element on the cell's terrace", "here": 1}], "method": {"slab": "The slab was cut from the bulk crystal, with 4 atomic layers. The lowest 2 are held at the bulk's places. For this record DFT relaxed all but the 32 held atoms of the slab's 67 (Pd₆₅Br₂), in a periodic cell of 11.00 by 11.00 Å at 120° (1.05 nm²) that is 22.5 Å high.", "dft": "Plane-wave PAW DFT, with a cutoff of 510 eV (around which the plane waves fade out), a 3×3 mesh of k-points shifted from Γ by 0.5 and 0.5 of a step, Gaussian smearing of 0.2 eV and a dipole correction. Each gas is one molecule in a box, at the same cutoff. Structures were converged on r²SCAN+rVV10's own forces, to 0.03 eV/Å unless a doubt says otherwise, by our optimiser, in which a learned potential only chooses the next point. Each energy is then a single point with a search for lower electronic states, magnetic ones included. That search keeps the metal's magnetic order.", "search": "Paths were searched with the potential PET-MAD (PET-MAD-S 1.6, learned from r²SCAN without spin), with D3(BJ) added. From 2 choices of reacting atoms it relaxed 97 poses with the bonds half made, tried to climb from 6 of them to saddles, and drove the bonds from 10 other starts, and found 10 paths, repeats included. The choices were of these sorts: with Br pulled along the terrace; with Br pulled off the terrace. 4 of the lowest paths were then tried in DFT. The record gives the lowest, preferring those without side reactions. Each saddle has a negative curvature in DFT, and was followed down on both sides. A lower path, or another reaction altogether, may exist. Beside those counts, a second search from 24 new starts, with another learned potential, offered DFT two further paths. The path leaves out a move of over 1 Å on the terrace. So a learned potential tried 143 hops, turns and uptakes, in search of a whole route, with any minima that the terrace's symmetry or an exchange of like atoms relates taken as one. DFT sized 1 route, by a few steps of relaxation at new minima, and across the proposed modes of new saddles.", "zero_point_terms": "They are harmonic, from the vibrations of 9 atoms at and around the reacting bonds, with all the others held.", "warnings": "The optimiser's points go through the program's interface for dynamics, which can warn of a trajectory's energy whenever the search jumps to an unrelated structure. A real change of electronic state at a given structure shows against its single point, and is then listed as a doubt."}, "known_errors": ["This sort of step hasn't been checked against measurements. In a related check of 14 measured bonds of H, O, Cl and I atoms to metals, r²SCAN+rVV10 overbound by a mean 12% (28% in the four with a halogen), where RPBE erred by 5%.", "In 25 such steps whose site and path were searched again, from other seeds and harder, the barrier moved by a mean 0.09 eV (16%). It fell by 0.1 to 0.2 eV in four, and rose by 0.1 to 0.5 eV in six. ", "Energies are electronic ones, extrapolated to no smearing, with no zero-point, thermal or entropy terms and no spin–orbit coupling. They hold for this slab and coverage, and the slab's size wasn't varied for this case.", "The adatom stands for one that a step edge, an ion or earlier etching has supplied, and the cost of making it isn't included. Real metals often etch through a thicker reacted layer, or as dimers and trimers, which weren't calculated."], "doubts": ["The leaving molecule has an open shell, for which semilocal DFT without spin–orbit coupling is less sure. That bears only on the energies to the gas.", "Some of these results are doubtful; see the notes after them."], "reacting_bonds": {"mechanism_searched": "The adatom binds one more Br, which may also stay bound to the terrace. The path ends at the adsorbed PdBr₂, if that has a minimum, and the desorption is then given only as an energy.", "bonds_to_form": ["Pd65–Br67"], "bonds_free_to_break_or_stay": ["Pd60–Br67", "Pd59–Br67"]}, "outcome": "One saddle was found on the path. The step's largest rise is from the path's end to the products apart. The barrier's saddle is that of the approach across the terrace, with the new bond's atoms still 3.7 Å apart. The barrier counts from before a move of 1.1 Å to the path's start, whose own saddle wasn't located. At the path's end the new ligand is on 1 terrace atom.", "values": [{"quantity": "barrier", "definition": "The energy of the saddle less that of the surface before the step.", "eV": {"r²SCAN+rVV10": 0.04, "rev-vdW-DF2": 0.09, "RPBE": 0.12}, "agreement": "The slab's 2 methods with dispersion span 0.05 eV.", "zero_point_term_to_add_eV": {"r²SCAN+rVV10": -0.01}}, {"quantity": "reverse barrier", "definition": "The energy of the saddle less that of the path's end.", "eV": {"r²SCAN+rVV10": 0.17, "rev-vdW-DF2": 0.15, "RPBE": 0.23}, "agreement": "The slab's 2 methods with dispersion span 0.02 eV, or 12% of r²SCAN+rVV10's value.", "zero_point_term_to_add_eV": {"r²SCAN+rVV10": 0.0}}, {"quantity": "largest rise", "definition": "Each method's own largest rise from one state to a later one, between the reactants and the products, among the states that it calculated. In r²SCAN+rVV10 it's from the path's end to the products apart.", "eV": {"r²SCAN+rVV10": 4.43, "rev-vdW-DF2": 3.89, "RPBE": 2.4}, "agreement": "The slab's 2 methods with dispersion span 0.54 eV, or 12% of r²SCAN+rVV10's value.", "zero_point_term_to_add_eV": {"r²SCAN+rVV10": -0.02}}, {"quantity": "reaction energy", "definition": "The energy of the products apart less that of the surface before the step. It's negative where the step releases energy. The surface after was relaxed from this path's end, and may not be in its lowest form.", "eV": {"r²SCAN+rVV10": 4.31, "rev-vdW-DF2": 3.83, "RPBE": 2.29}, "agreement": "The slab's 2 methods with dispersion agree on the sign, and span 0.48 eV, or 11% of r²SCAN+rVV10's value. RPBE, without dispersion, has the same sign as r²SCAN+rVV10.", "zero_point_term_to_add_eV": {"r²SCAN+rVV10": -0.03}}, {"quantity": "reaction energy before anything leaves", "definition": "The energy of the path's end less that of the surface before the step. The path's end may not be the adsorbed product's lowest form.", "eV": {"r²SCAN+rVV10": -0.12, "rev-vdW-DF2": -0.06, "RPBE": -0.11}, "zero_point_term_to_add_eV": {"r²SCAN+rVV10": -0.01}}, {"quantity": "desorption energy of what leaves", "definition": "The energy of the products apart less that of the path's end. It includes the surface's relaxation afterwards, and no barrier to it was searched for. The path's end may not be the adsorbed product's lowest form.", "eV": {"r²SCAN+rVV10": 4.43, "rev-vdW-DF2": 3.89, "RPBE": 2.4}, "agreement": "The slab's 2 methods with dispersion agree on the sign, and span 0.54 eV, or 12% of r²SCAN+rVV10's value. RPBE, without dispersion, has the same sign as r²SCAN+rVV10.", "zero_point_term_to_add_eV": {"r²SCAN+rVV10": -0.02}}, {"quantity": "reaction energy to the lowest adsorbed product found", "definition": "The energy of the lowest adsorbed product of a separate search, to which no path was calculated, less that of the surface before the step. In it the adatom is on 3 terrace atoms, and has Br at 2.48 Å (on 3 terrace atoms) and Br at 2.48 Å (on 3 terrace atoms).", "eV": {"r²SCAN+rVV10": -0.34, "rev-vdW-DF2": -0.23, "RPBE": -0.14}}, {"quantity": "desorption energy from the lowest adsorbed product found", "definition": "The energy of the products apart less that of this adsorbed product. No barrier to it was searched for.", "eV": {"r²SCAN+rVV10": 4.64, "rev-vdW-DF2": 4.06, "RPBE": 2.43}, "agreement": "The slab's 2 methods with dispersion agree on the sign, and span 0.58 eV, or 13% of r²SCAN+rVV10's value. RPBE, without dispersion, has the same sign as r²SCAN+rVV10."}], "rate_constants": {"about": "log₁₀ of rates in s⁻¹ over one saddle at one site, by harmonic transition-state theory. Each takes its method's energies, and r²SCAN+rVV10's quantum vibrations of the atoms that the zero-point terms cover, with those under 50 cm⁻¹ raised to that. The spread is that of the methods with dispersion. It isn't the whole error, since tunnelling, other paths, anharmonic motion and the other atoms' entropy are left out. None is given where a barrier is too low for the theory, or from a molecule that the method binds by under 3kT. They haven't been checked against measurements, and aren't rates of growth or etching.", "tables": [{"of": "From the surface before the step over the saddle. The products lie above this saddle, so the whole step can be far slower.", "rates": [{"celsius": 25, "log10_per_second": {"r²SCAN+rVV10": 11.7, "rev-vdW-DF2": 10.9, "RPBE": 10.4}, "spread_in_decades": 0.8}, {"celsius": 250, "log10_per_second": {"r²SCAN+rVV10": 12.0, "rev-vdW-DF2": 11.5, "RPBE": 11.2}, "spread_in_decades": 0.5}, {"celsius": 600, "log10_per_second": {"r²SCAN+rVV10": 12.1, "rev-vdW-DF2": 11.9, "RPBE": 11.7}, "spread_in_decades": 0.2}]}, {"of": "Backwards from the path's end over the saddle.", "rates": [{"celsius": 25, "log10_per_second": {"r²SCAN+rVV10": 9.4, "rev-vdW-DF2": 9.6, "RPBE": 8.2}, "spread_in_decades": 0.2}, {"celsius": 250, "log10_per_second": {"r²SCAN+rVV10": 10.6, "rev-vdW-DF2": 10.7, "RPBE": 9.9}, "spread_in_decades": 0.1}, {"celsius": 600, "log10_per_second": {"r²SCAN+rVV10": 11.2, "rev-vdW-DF2": 11.3, "RPBE": 10.8}, "spread_in_decades": 0.1}]}]}, "notes": ["In rev-vdW-DF2 the atoms' moments differ much from r²SCAN+rVV10's in the surface before the step, the saddle, the path's end and the surface after the step.", "In RPBE the atoms' moments differ much from r²SCAN+rVV10's in the surface before the step, the saddle, the path's end and the surface after the step."], "states": {"about": "All of these are r²SCAN+rVV10's, unless a key names another method. An atom's number is its place in the cell, and a bonded neighbour is any atom within about 1.3 times the sum of the covalent radii, which at a saddle can be a mere contact. Energies count from the surface before the step, with any arriving gas far away. An imaginary wavenumber is from DFT's curvature along a direction that the optimiser's model gave, so its size is a lower limit. Atoms' moments are Hirshfeld's. Where a molecule has no bound empty level, its LUMO is a state of its box. A d band's centre is taken from 10 eV below the Fermi level to 5 eV above. The dipole is the whole cell's, and is positive where its positive end is on top.", "in_order": [{"state": "the surface before the step", "is": "a minimum", "energy_eV": 0.0, "lengths_Å": {"Pd65–Br67": 4.87, "Pd60–Br67": 2.56, "Pd59–Br67": 2.56}, "bonded_neighbours_Å": {"Pd59": "Br67 2.56, 9 Pd at 2.71 to 2.87", "Pd60": "Br67 2.56, 9 Pd at 2.70 to 2.86", "Pd65": "Br66 2.47, Pd52 2.57, Pd53 2.57, Pd49 2.66", "Br67": "Pd64 2.55, Pd59 2.56, Pd60 2.56"}, "bader_charges_e": {"Pd59": 0.05, "Pd60": 0.06, "Pd65": 0.16, "Br67": -0.28}, "moments_muB": {"cell": 25.46, "Pd59": 0.3, "Pd60": 0.32, "Pd65": 0.39, "Br67": 0.09}, "work_function_eV": 5.25, "d_band_centres_from_the_fermi_level_eV": {"Pd59": -2.15, "Pd60": -2.13, "Pd65": -1.72}, "cell's_moment_by_method_muB": {"r²SCAN+rVV10": 25.5, "rev-vdW-DF2": 0.0, "RPBE": 0.0}, "dipole_e_Å": 0.01}, {"state": "the path's start", "is": "a minimum", "energy_eV": 0.03, "lengths_Å": {"Pd65–Br67": 4.03, "Pd60–Br67": 2.56, "Pd59–Br67": 2.57}, "other_bonds_since_the_reactants": "Pd53–Br66 and Pd64–Pd65 formed"}, {"state": "the saddle", "is": "a saddle", "energy_eV": 0.04, "lengths_Å": {"Pd65–Br67": 3.68, "Pd60–Br67": 2.58, "Pd59–Br67": 2.59}, "angles_deg": {"Pd60–Br67–Pd65": 111, "Pd59–Br67–Pd65": 109}, "imaginary_wavenumber_per_cm": 26, "bonded_neighbours_Å": {"Pd59": "Br67 2.59, 9 Pd at 2.71 to 2.89", "Pd60": "Br67 2.58, 9 Pd at 2.71 to 2.88", "Pd65": "Br66 2.47, Pd52 2.54, Pd49 2.60, Pd64 2.81", "Br67": "Pd64 2.52, Pd60 2.58, Pd59 2.59"}, "bader_charges_e": {"Pd59": 0.04, "Pd60": 0.05, "Pd65": 0.17, "Br67": -0.29}, "moments_muB": {"cell": 25.6, "Pd59": 0.31, "Pd60": 0.32, "Pd65": 0.36, "Br67": 0.08}, "work_function_eV": 5.18, "dipole_e_Å": 0.06, "other_bonds_since_the_reactants": "Pd53–Br66 and Pd64–Pd65 formed, and Pd53–Pd65 and Pd56–Br66 parted"}, {"state": "the path's end", "is": "a minimum", "energy_eV": -0.12, "lengths_Å": {"Pd65–Br67": 2.53, "Pd60–Br67": 3.08, "Pd59–Br67": 3.03}, "bonded_neighbours_Å": {"Pd59": "9 Pd at 2.72 to 2.80", "Pd60": "9 Pd at 2.72 to 2.80", "Pd65": "Br66 2.43, Br67 2.53, Pd52 2.68, Pd49 2.69, Pd64 2.77", "Br67": "Pd64 2.50, Pd65 2.53"}, "bader_charges_e": {"Pd59": 0.02, "Pd60": 0.01, "Pd65": 0.2, "Br67": -0.32}, "moments_muB": {"cell": 25.88, "Pd59": 0.35, "Pd60": 0.35, "Pd65": 0.28, "Br67": 0.05}, "work_function_eV": 5.3, "dipole_e_Å": -0.02, "other_bonds_since_the_reactants": "Pd53–Br66 and Pd64–Pd65 formed, and Pd53–Pd65 and Pd56–Br66 parted"}, {"state": "the surface after the step", "is": "a minimum", "bonded_neighbours_Å": {"Pd59": "9 Pd at 2.75 to 2.76", "Pd60": "9 Pd at 2.75 to 2.76"}, "bader_charges_e": {"Pd59": -0.04, "Pd60": -0.04}, "moments_muB": {"cell": 25.02, "Pd59": 0.33, "Pd60": 0.33}, "work_function_eV": 5.27, "cell's_moment_by_method_muB": {"r²SCAN+rVV10": 25.0, "rev-vdW-DF2": 0.0, "RPBE": 0.0}, "dipole_e_Å": 0.0}, {"state": "the leaving gas", "is": "a molecule of PdBr₂", "lengths_Å": {"Pd65–Br67": 2.31}, "bonded_neighbours_Å": {"Pd65": "Br67 2.31, Br66 2.31", "Br67": "Pd65 2.31"}, "bader_charges_e": {"Pd65": 0.51, "Br67": -0.25}, "moments_muB": {"molecule": 2.0, "Pd65": 1.04, "Br66": 0.48, "Br67": 0.48}, "homo_lumo_gap_eV": {"r²SCAN+rVV10": 0.78}}]}, "structures": {"about": "Positions in Å of the reacting groups and the atoms that hold them, with the vacuum along +z. The minima and saddles are r²SCAN+rVV10's. The slab is periodic in its plane, so two bonded atoms may be printed a cell apart.", "the path's start": "Pd49 -0.04 6.45 12.69; Pd52 1.42 3.86 12.60; Pd53 2.70 6.37 12.78; Pd56 4.11 3.95 12.81; Pd59 -2.74 1.54 12.76; Pd60 -4.16 4.01 12.75; Pd64 -1.26 4.04 12.84; Pd65 0.82 5.09 14.72; Br66 3.32 5.23 15.01; Br67 -2.74 3.20 14.73", "the saddle": "Pd49 -0.03 6.44 12.69; Pd52 1.43 3.88 12.61; Pd53 2.73 6.36 12.79; Pd56 4.12 3.96 12.78; Pd59 -2.74 1.54 12.76; Pd60 -4.17 4.01 12.76; Pd64 -1.29 4.03 12.81; Pd65 0.55 4.95 14.74; Br66 2.93 5.48 15.15; Br67 -2.70 3.21 14.73", "the path's end": "Pd49 -0.01 6.39 12.73; Pd52 1.40 3.93 12.72; Pd53 2.77 6.36 12.79; Pd56 4.14 3.96 12.73; Pd59 -2.74 1.56 12.76; Pd60 -4.14 3.98 12.76; Pd64 -1.36 3.98 12.67; Pd65 0.07 4.79 14.89; Br66 2.15 6.01 15.18; Br67 -2.10 3.50 15.00"}, "notes_on_the_results": {"doubts": ["Another form of this site took a further ligand with no barrier as DFT relaxed it, and ended 0.13 eV below the one that is used.", "r²SCAN+rVV10 makes this slab magnetic, which is probably an artefact of the functional, and an adsorbate that quenches its moments pays for that.", "At the saddle none of the step's own bonds is clearly forming or breaking: each is either well beyond a bond's length or little changed by the unstable mode, in which Br66 moves most. So it's either a very loose saddle or that of another motion on the way, such as a group's turning. Values that rest on it are this path's, and a better path may lie lower."]}, "run_times": ["search for an adatom's site with the learned potential PET-MAD and D3(BJ), 2 runs (67 atoms): 598 to 668 s each on 16 vCPUs (AMD EPYC).", "r²SCAN+rVV10 relaxation, with the learned potential PET-MAD choosing the steps, 9 runs (64 to 67 atoms): 349 to 1,751 s each on 16 vCPUs (AMD EPYC, AMD EPYC 9755, Intel Xeon, Intel Xeon Platinum 8488C).", "r²SCAN+rVV10 single point, with a search for lower electronic states, 11 runs (64 to 67 atoms): 307 to 758 s each on 16 vCPUs (AMD EPYC, AMD EPYC 9755, Intel Xeon, Intel Xeon 6975P-C).", "r²SCAN+rVV10 relaxations of a molecule in the DFT code, from several shapes and spins (3 atoms): 859 s on 8 vCPUs (AMD EPYC 9755).", "search for the step's paths with the learned potential PET-MAD and D3(BJ) (67 atoms): 990 s on 16 vCPUs (Intel Xeon).", "starts for a second search with the learned potential PET-MAD and D3(BJ) (67 atoms): 235 s on 8 vCPUs (Intel Xeon).", "searches for saddles and their ends with a learned potential, and not DFT, 6 runs (67 atoms): 13 to 77 s each on one shared H100.", "single points on a second search's paths with the learned potential PET-MAD and D3(BJ) (67 atoms): 32 s on 4 vCPUs (Intel Xeon).", "r²SCAN+rVV10 search for saddles and their ends in the DFT code, with the learned potential PET-MAD choosing the steps (67 atoms): 10,044 s on 16 vCPUs (Intel Xeon).", "r²SCAN+rVV10 relaxation of a molecule in the DFT code, with the learned potential PET-MAD choosing the steps, 2 runs (3 atoms): 54 to 118 s each on 8 vCPUs (AMD EPYC 9755, Intel Xeon).", "r²SCAN+rVV10 single point of a molecule in the DFT code, with a search for lower electronic states, 2 runs (3 atoms): 53 to 64 s each on 8 vCPUs (AMD EPYC 9755, Intel Xeon).", "rev-vdW-DF2 single point of a molecule in the DFT code, with a search for lower electronic states (3 atoms): 21 s on 8 vCPUs (AMD EPYC).", "RPBE single point of a molecule in the DFT code, with a search for lower electronic states (3 atoms): 11 s on 8 vCPUs (AMD EPYC).", "rev-vdW-DF2 single point, with a search for lower electronic states, 2 runs (67 atoms): 300 to 354 s each on 16 vCPUs (AMD EPYC 9755, Intel Xeon 6975P-C).", "RPBE single point, with a search for lower electronic states, 2 runs (67 atoms): 372 to 534 s each on 16 vCPUs (AMD EPYC 9755, Intel Xeon).", "rev-vdW-DF2 single points on 3 structures in the DFT code, with a search for lower electronic states (67 atoms): 894 s on 16 vCPUs (Intel Xeon 6975P-C).", "RPBE single points on 3 structures in the DFT code, with a search for lower electronic states (67 atoms): 1,031 s on 16 vCPUs (Intel Xeon 6975P-C).", "r²SCAN+rVV10 force constants by finite differences in the DFT code, 4 runs (64 to 67 atoms): 1,493 to 4,851 s each on 16 vCPUs (AMD EPYC, Intel Xeon).", "r²SCAN+rVV10 force constants by finite differences in the DFT code (3 atoms): 71 s on 8 vCPUs (AMD EPYC).", "relaxations with a learned potential, and not DFT (67 atoms): 1 s on one shared H100.", "r²SCAN+rVV10 rough relaxation of a proposed saddle across its mode in the DFT code, with the learned potential PET-MAD choosing the steps, 2 runs (67 atoms): 677 to 712 s each on 16 vCPUs (AMD EPYC 9755, Intel Xeon 6975P-C).", "r²SCAN+rVV10 rough relaxation of a proposed minimum in the DFT code, with the learned potential PET-MAD choosing the steps (67 atoms): 606 s on 16 vCPUs (AMD EPYC 9755)."]}